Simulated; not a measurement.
{"formula": "Li2Dy2ZrS6", "space_group": "C2/m", "property": "refractive index and optical absorption", "method": {"name": "r²SCAN by independent particles, moved to HSE06's gap, without excitons, local fields, phonons or spin–orbit coupling", "program": "our DFT code", "known_error": "We have no test with 4f electrons held in the core, and in our tests on 54 other crystals with direct gaps over 1.2 eV, it missed the refractive index measured below the gap by 3% on average."}, "notes": ["The 4f electrons of Dy are held in the core, so every transition from or to them is missing, and the real crystal can absorb light below these onsets.", "The onsets share the error of HSE06's gap. In our tests on six semiconductors with 4f electrons in the core, HSE06's gap was narrower than the measured one, mostly an edge of absorption, by 0.35 eV on average and by up to 0.6.", "Coordinates of k are in the reciprocal axes of the conventional cell.", "The remaining notes are on the crystal's structure and ground state.", "Dy is calculated as trivalent, with its 4f electrons held in the core, so their moment and levels are left out. Its PAW file is pslibrary's, regenerated with an added f projector that was set by agreement with VASP.", "The gap in r²SCAN is typically 20 to 30% too narrow, by our tests."], "caution": "Some of these results are doubtful; see the notes after them.", "values": {"refractive_index_at_long_wavelengths": 2.44, "electronic_permittivity": 5.94, "refractive_index_at_589_nm": 2.62, "refractive_index_at_589_nm_by_polarisation": {"perpendicular to the ab plane": 2.47, "along a": 2.68, "along b": 2.7}, "birefringence_at_long_wavelengths": 0.18, "birefringence_at_589_nm": 0.234, "abbe_number": null, "onset_of_direct_absorption_at_1_per_μm_eV": 3.18, "onset_above_band_gap_eV": 0.67, "onset_of_direct_absorption_at_10_per_μm_eV": 3.43, "direct_absorption_at_589_nm_per_μm": 0, "efficiency_of_an_ideal_solar_cell_0.5_μm_thick_by_direct_absorption_percent": 2.5}, "structure": {"cell": {"a": 6.706, "b": 11.537, "c": 6.495, "beta": 108.65}, "sites": [["Li", "4g", 0, 0.1574, 0], ["Dy", "4h", 0, 0.3342, 0.5], ["Zr", "2c", 0, 0, 0.5], ["S", "4i", 0.2373, 0, 0.259], ["S", "8j", 0.232, 0.161, 0.7406]], "relaxed_in": "r²SCAN", "starting_structure": "a calculated one from the Alexandria database"}, "ground_state": {"method": "r²SCAN", "program": "our DFT code", "energy_above_hull_meV_per_atom": 17, "magnetic_order_without_4f_moments": "none"}, "notes_on_the_results": {"notes": ["Every transition is moved up by 0.56 eV, which makes the least direct gap 2.97 eV, as in HSE06. The band gap in HSE06 is 2.50 eV, and without phonons nothing is absorbed between the two.", "The transition across r²SCAN's least direct gap, at a point near k = (0, 0.77, 0), is weak: its Kane energy 2|p|²/m is 0.02 eV, as a mean over polarisations. The first transition at that point whose mean Kane energy is 1 eV or more lies 0.62 eV higher.", "Some polarisation reaches 1 per μm at 3.11 eV, and at 3.30 eV all of them do, a spread of 0.18 eV. The first polarisation lies at 3° from c and the last along b, 90° apart.", "Up to 10 eV, the mean ε₂, smoothed by 0.1 eV, has peaks of 11 at 3.8 eV, 5.1 at 5.1 eV and 8.7 at 6.9 eV.", "The mean index rises by 0.1696 from 656 to 486 nm, for an Abbe number of 9.5, which doesn't count, since with phonons the crystal would absorb some of that light across its indirect gap.", "Sunlight (AM1.5G) offers 6.2 mA/cm² above the band gap of 2.50 eV, of which a film 500 nm thick on a mirror, with no reflection at its front, absorbs 1.3 by direct transitions. With only the radiative loss of a perfect absorber with that gap, a film's efficiency would be 2.5%. With so indirect a gap a real film also absorbs with a phonon's help, as silicon does, and could be far more efficient."]}, "run_times": {"this_property": ["Our DFT code, HSE06 single point with band energies (11 atoms, 36 k-points, bands at 6 k-points): 99 s on 16 vCPUs (Intel Xeon).", "Our DFT code, r²SCAN single point with independent-particle optics (11 atoms, 80 k-points, 99 bands, k·p interpolation between the k-points): 55 s on 4 vCPUs (Intel Xeon).", "Our DFT code, r²SCAN single point with independent-particle optics (11 atoms, 80 k-points, 1 k-point for the optics, 34 empty bands): 17 s on 4 vCPUs (Intel Xeon).", "Together these used 31 vCPU-minutes."]}}